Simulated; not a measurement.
{"formula": "ZrS", "space_group": "P4/nmm", "property": "lattice thermal conductivity", "of": {"temperature_K": 300}, "method": {"name": "the phonons' Boltzmann equation with three-phonon, four-phonon and isotope scattering but none by electrons, and wave-like tunnelling between branches, on forces from r²SCAN", "program": "The DFT code, phono3py 4.13 and FourPhonon 1.3, with our own scripts for the force constants", "known_error": "In our test on six metals, against the lattice's part in published calculations that have the electrons' scattering, three came within 15% and three were about 2 to 4 times too high, and four carbides and nitrides that we checked for their high values were 4 to 9 times too high."}, "notes": ["The conductivity is a mean over directions, for the perfect lattice as it is at 0 K, whether or not that survives to this temperature.", "The force constants were fitted to the forces in 96 randomly displaced supercells, without the long-range forces of Born charges, which need a gap.", "In r²SCAN the crystal has no gap, or one of under 0.1 eV. Heat that electrons carry, which is most of a good metal's, is left out, and so is their scattering of phonons. In our test, InAs, InSb and black phosphorus, whose calculated gaps are under 0.1 eV, came within 13% of their measured conductivities. Cu, TiC and θ-TaN came within 15% of the lattice's part in published calculations that have that scattering, but W was 4 times as high. Al was about 2 to 3.5 times as high as published even without it. TiN, HfN, TaC and NbC, which were checked for their high values, were 4 to 9 times as high as published lattice parts.", "The strongest bonds set the cubic forces' share, which says little of a loosely held atom.", "The carriers' medians are weighted by the heat that each mode carries, and that of the free path needn't be the product of the other two. These medians follow whichever modes still carry the heat, so more scattering can raise them.", "The carriers' speed along a direction is only its part that way, and the figures that name no direction are of the mean.", "Branches are counted from the lowest at each wavevector.", "The phonons' mesh has 3,971 wavevectors, and a listed mode's share of the heat is that of all its equivalent wavevectors together. The modes nearest Γ also stand for the longer waves that the mesh misses, so their shares, and those of the lowest frequencies, depend on the mesh. The four-phonon rates are sampled at random, so the lifetime and share of a mode that is scattered mostly that way can be far off.", "Tunnelling between branches is in the conductivity, and is left out of the shares of the heat and of the medians.", "The grains' walls are taken to scatter every phonon. The values by axis within one grain have the bulk crystal's tunnelling.", "The heat capacity and the diffusivity too are the vibrations' alone.", "The supercells' electrons are smeared by 0.2 eV, which weakens any anomaly that comes from the Fermi surface.", "Wavevectors q are in the reciprocal axes of the conventional cell."], "caution": "Some of these results are doubtful; see the notes after them.", "structure": {"origin_choice": 2, "cell": {"a": 3.602, "c": 5.552}, "sites": [["Zr", "2c", 0.25, 0.25, 0.1861], ["S", "2c", 0.25, 0.25, 0.7036]], "relaxed_in": "r²SCAN", "starting_structure": "a calculated one from the Materials Project"}, "values": {"conductivity_W_per_m_K": 6.0, "conductivity_by_axis_W_per_m_K": {"a": 8.1, "b": 8.1, "c": 1.8}, "isotopically_pure_conductivity_W_per_m_K": 6.2, "conductivity_in_100_nm_grains_W_per_m_K": 5.2, "conductivity_by_axis_within_one_100_nm_grain_W_per_m_K": {"a": 7.0, "b": 7.0, "c": 1.6}, "frequency_below_which_heat_is_carried_in_100_nm_grains_cm-1": {"50%": 93, "90%": 241}, "percent_of_heat_by_the_lowest_three_branches_in_100_nm_grains": 55, "lattice_thermal_diffusivity_mm2_per_s": 2.9, "isochoric_heat_capacity_MJ_per_m3_K": 2.1, "heat_carriers": {"median_free_path_nm": 12, "median_speed_km_per_s": 2.9, "median_lifetime_ps": 3.5, "percent_of_heat_capacity_that_carries_half_the_heat": 5.4}, "heat_carriers_along_the_best_direction": {"median_speed_km_per_s": 2.5, "median_lifetime_ps": 3.5, "percent_of_heat_capacity_that_carries_half_the_heat": 3.2}, "heat_carriers_along_the_worst_direction": {"median_speed_km_per_s": 1.5, "median_lifetime_ps": 2.9, "percent_of_heat_capacity_that_carries_half_the_heat": 3.3}, "frequency_below_which_heat_is_carried_cm-1": {"50%": 91, "90%": 169}, "percent_of_heat_by_frequency_cm-1": {"0 to 50": 9, "50 to 100": 54, "100 to 150": 26, "150 to 200": 2, "200 to 250": 1, "250 to 300": 6, "over 300": 2}, "percent_of_heat_by_branch": {"1": 16, "2": 21, "3": 18, "4": 14, "5": 20, "6": 2, "7 to 12": 10}, "modes_that_carry_the_most_heat": [{"branch": 5, "at": "q = (2/19, 1/19, 1/11)", "equivalent_wavevectors": 16, "frequency_cm-1": 77, "speed_km_per_s": 6.1, "lifetime_ps": 15, "percent_of_heat": 2.9}, {"branch": 5, "at": "q = (2/19, 1/19, 2/11)", "equivalent_wavevectors": 16, "frequency_cm-1": 82, "speed_km_per_s": 5.2, "lifetime_ps": 11, "percent_of_heat": 1.4}, {"branch": 5, "at": "q = (3/19, 1/19, 1/11)", "equivalent_wavevectors": 16, "frequency_cm-1": 98, "speed_km_per_s": 5.4, "lifetime_ps": 7.2, "percent_of_heat": 1.0}, {"branch": 5, "at": "q = (1/19, 1/19, 1/11)", "equivalent_wavevectors": 8, "frequency_cm-1": 55, "speed_km_per_s": 5.6, "lifetime_ps": 7.7, "percent_of_heat": 0.8}, {"branch": 5, "at": "q = (2/19, 2/19, 1/11)", "equivalent_wavevectors": 8, "frequency_cm-1": 96, "speed_km_per_s": 5.6, "lifetime_ps": 9.5, "percent_of_heat": 0.7}, {"branch": 2, "at": "q = (2/19, 1/19, 0)", "equivalent_wavevectors": 8, "frequency_cm-1": 35, "speed_km_per_s": 5.3, "lifetime_ps": 9.6, "percent_of_heat": 0.7}, {"branch": 5, "at": "q = (1/19, 1/19, 2/11)", "equivalent_wavevectors": 8, "frequency_cm-1": 65, "speed_km_per_s": 4.6, "lifetime_ps": 13, "percent_of_heat": 0.7}, {"branch": 5, "at": "q = (2/19, 1/19, 0)", "equivalent_wavevectors": 8, "frequency_cm-1": 75, "speed_km_per_s": 6.5, "lifetime_ps": 5.5, "percent_of_heat": 0.6}], "heat_capacity_weighted_anharmonic_linewidth_percent_of_frequency": 2.2, "cubic_forces_at_classical_thermal_displacements_percent_of_harmonic": 19, "four_phonon_percent_of_heat_carrying_phonons_scattering": 27, "tunnelling_percent_of_conductivity": 2}, "ground_state": {"method": "r²SCAN", "program": "dft", "energy_above_hull_meV_per_atom": 197, "magnetic_order": "none"}, "notes_on_the_results": {"notes": ["The conductivity would be 56% higher without four-phonon scattering, and 10% lower in the relaxation-time approximation. The rise without four-phonon scattering is more than those collisions' share suggests, partly since it rests on modes with little other scattering, which are sampled coarsely.", "Our own correction for the longest sound waves, which phono3py's mesh samples poorly, gives 2% of the conductivity.", "By the fitted force constants, the lowest optical mode at Γ is 30 cm⁻¹, moving the atoms mostly perpendicular to c, with 83% of its kinetic energy on Zr and 17% on S; and the lowest mode of the waves that double the cell, at Z, is 39 cm⁻¹, moving the atoms mostly perpendicular to c, with 77% of its kinetic energy on Zr and 23% on S. Under 40 cm⁻¹ the fit can be off by tens of cm⁻¹, and can hide a weak instability.", "A separate calculation of its harmonic spectrum, by frozen waves, found no imaginary mode at its own wavevectors.", "The remaining notes are on the crystal's structure and ground state.", "The crystal lies 197 meV per atom above another structure of this formula, one built by analogy with a form of HfS, in space group P-6m2."]}, "run_times": {"this_property": ["Drawing of randomly displaced supercells: 1 s on 4 vCPUs (Intel Xeon).", "r²SCAN single point, 90 runs: from 8 s (20 atoms, 50 k-points) to 35 s (32 atoms, 100 k-points) on 16 vCPUs (AMD EPYC), summing to 21 min.", "r²SCAN single point, 10 runs (16 atoms): from 14 s (48 k-points) to 21 s (60 k-points) on 4 vCPUs (AMD EPYC), summing to 3.0 min.", "phono3py and FourPhonon, phonon Boltzmann transport with three-phonon scattering and randomly sampled four-phonon processes, after a fit of force constants to given forces (4 atoms, 3,971 three-phonon q-points): 3.6 min on 16 vCPUs (Intel Xeon).", "Together these used 6.7 vCPU-hours."]}}